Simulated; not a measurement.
{"formula": "Sc6Zr3In", "space_group": "P2_1/m", "property": "magnetic ground state among collinear orders", "method": {"name": "r²SCAN", "program": "dft", "known_error": "On metals with no moment on V to Ni or in an f shell in our tests, it told rightly whether a magnet has a net moment or is an antiferromagnet in 4 of 7, gave moments to 7 of 18 that have no magnetic order, and made weak magnets' moments several times too large. Its competing phases and elements may have used any of our builds. Put on one zero, their energies agreed within 0.13 meV per atom in nine of ten, but about one magnetic run in fifty ended in another state."}, "notes": ["The moments are spins alone, and a site's is that within a sphere whose radius is about 0.4 of its atom's shortest bond.", "A label such as Sc4 counts that element's sites, in the structure's order."], "caution": "Some of these results are doubtful; see the notes after them.", "structure": {"cell": {"a": 10.174, "b": 3.202, "c": 15.353, "beta": 108.43}, "sites": [["Sc", "2e", 0.0373, 0.25, 0.0983], ["Sc", "2e", 0.1471, 0.25, 0.8006], ["Sc", "2e", 0.4322, 0.25, 0.389], ["Sc", "2e", 0.5584, 0.25, 0.1048], ["Sc", "2e", 0.6669, 0.25, 0.8161], ["Sc", "2e", 0.7484, 0.25, 0.5005], ["Zr", "2e", 0.2565, 0.25, 0.9975], ["Zr", "2e", 0.8547, 0.25, 0.6982], ["Zr", "2e", 0.9665, 0.25, 0.4004], ["In", "2e", 0.3513, 0.25, 0.6927]], "relaxed_in": "r²SCAN", "starting_structure": "a calculated one from the Alexandria database"}, "values": {"magnetic_order": "ferromagnetic", "kind_of_order_is_decided_in_this_method": false, "net_moment_μB_per_formula_unit": 0.1, "magnetisation_T": 0.005, "site_moments_μB": {"Sc4": -0.03, "Sc5": -0.04, "Zr1": 0.14}, "spin_polarisation_at_fermi_level_percent": -17, "list_of_orders": [{"order": "spins opposed in all of the Zr1–Zr1 pairs at 5.48 Å", "energy_meV_per_magnetic_atom": -0.3}, {"order": "parallel spins", "energy_meV_per_magnetic_atom": 0}, {"order": "no moments", "energy_meV_per_magnetic_atom": 0.9}]}, "ground_state": {"method": "r²SCAN", "program": "dft", "energy_above_hull_meV_per_atom": 75}, "notes_on_the_results": {"notes": ["By their coarse meshes of k-points, the list's energies can be several meV off.", "The polarisation is averaged over about 0.1 eV, and is negative since it favours the minority spin.", "The magnetic order is undecided, since the lowest states are too close to rank with confidence. The values are for one of them. DFT often gives a metal weak moments that the real one lacks, so this one's may not be real.", "No state is clearly lower than this one, of those found from ten collinear starts. The list's distances and energies, per magnetic atom, are from rougher runs with fewer k-points, on the structure relaxed from parallel spins. With the full k-points, and relaxed only where that promised a gain, the best other state lies 0.2 meV per magnetic atom lower. That is so slight that parallel spins are shown by convention. One rougher run, whose opposed spins are slight within the atomic spheres, ended 0.1 meV per magnetic atom below parallel spins, and isn't counted among the other states. The atoms that count as magnetic here are 1/3 of the Zr."]}}